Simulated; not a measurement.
{"material": "amorphous Si₇₇C₁₆H₇ at 2.175 g/cm³", "family": "covalent amorphous films", "design": {"base": "Si", "second": "C", "second_percent": 16, "third": "H", "third_percent": 7, "fourth": null, "fourth_percent": 0, "packing": 92}, "nominal_atomic_percent": {"C": 16.0, "H": 7.0, "Si": 77.0}, "method": "One cell of this glass, which learned potentials quenched from the melt and DFT then relaxed. One cell's values scatter about the glass's. Springs hindered gas molecules from forming while it was hot, and where there is Si they also hinder any O from bonding to C or H. The density is an input. So fast a quench leaves far more dangling bonds than a real film has, and the composition may really crystallise or unmix. VASP then calculated the cells in r²SCAN+rVV10 at one k-point, without spin. A cell counts as relaxed if no force is over 0.15 eV/Å. A learned potential proposes how the ions follow a strain or a field, and directions in which it slides are pinned. That can leave one cell's modulus a fifth too high. The moduli are Voigt's averages, an upper bound. Neighbours are counted within 0.4 Å of the sum of their covalent radii but not across four-membered rings, and their means are over the atoms other than hydrogen. The mean bond length averages each kind of bond's median, and leaves out bonds to hydrogen. The formation energy is from the elements' crystals and molecules, whose runs had their own cutoff and k-meshes, with no correction. The electrons' responses are plain r²SCAN's. The spectrum is of independent electrons on a finer mesh, with the empty bands raised by HSE06's shift. The index is at 633 nm, from ε∞ in a finite field, with that spectrum's dispersion. A defect's absorption can pull a cell's index below √ε∞.", "check_against_measurements": {"summary": "Against measurements on deposited films, at their measured densities, this method's mean error, and its root-mean-square error in a change, were: Young's modulus 15% high and 31% (9 cases, and 4 with no value); index 31% high and 76% (10 cases, and 7 with no value); dielectric constant κ 4% low and 23% (13 cases, and 1 with no value). Over amorphous materials of all sorts, they were 1% high and 2% for 50 bond lengths, and 1% high and 13% for 53 coordination numbers. The index did no better than predicting no change. No formation energy or thermal conductivity was compared.", "properties": {"Young's modulus": {"bar": "missed, with an error in a change of 31%, against a bar of 22% and 143% for predicting no change", "least_change_taken_as_resolved": "37%"}, "dielectric constant κ": {"bar": "missed, with an error in a change of 23%, against a bar of 15% and 40% for predicting no change", "least_change_taken_as_resolved": "27%"}, "mean bond length": {"bar": "missed, with an error in a change of 2.7% among films, against a bar of 2% and 22% for predicting no change", "least_change_taken_as_resolved": "4%"}, "mean coordination number": {"bar": "missed, with an error in a change of 13% (15% among films), against a bar of 10% and 69% for predicting no change", "least_change_taken_as_resolved": "17%"}}, "failed": {"refractive index": "an error in a change of 76%, against a bar of 3.5% and 18% for predicting no change"}}, "atoms_in_the_cell": {"C": 17, "H": 8, "Si": 83}, "density_g_per_cm3": 2.175, "youngs_modulus_gpa": 111.612, "mean_coordination": 3.92, "mean_bond_length_angstrom": 2.239, "formation_energy_ev_per_atom": 0.313, "pressure_gpa": -4.686, "bulk_modulus_gpa": 57.111, "shear_modulus_gpa": 47.523, "hse06_gap_between_levels_at_gamma_ev": 0.846, "failures": ["It gave no response to a field. Its ε∞ was very uneven or far too large, as a level in the gap can make it, and is left out."], "structure_from_the_learned_potential": {"cubic_cell_side_angstrom": 12.476, "positions_angstrom": {"C": [[4.256, 9.04, 9.889], [10.615, 1.072, 10.842], [6.735, 7.989, 11.335], [5.154, 6.243, 9.206], [9.125, 9.227, 0.597], [9.501, 8.244, 10.089], [6.131, 5.951, 4.185], [9.81, 7.998, 3.323], [11.273, 5.533, 10.51], [6.937, 8.579, 8.284], [4.55, 7.339, 2.055], [5.092, 5.22, 12.219], [8.352, 5.541, 11.178], [7.631, 6.495, 1.489], [10.721, 6.766, 0.39], [8.644, 11.033, 3.443], [6.655, 8.923, 3.353]], "H": [[3.813, 2.472, 2.034], [5.473, 10.848, 11.575], [11.898, 11.678, 5.406], [6.83, 3.112, 11.887], [0.28, 0.948, 2.334], [5.779, 11.103, 9.217], [1.563, 0.126, 0.287], [9.951, 2.468, 6.971]], "Si": [[7.298, 12.07, 4.157], [9.928, 6.715, 11.096], [1.028, 8.406, 10.981], [12.019, 7.55, 7.666], [8.254, 11.261, 10.119], [5.003, 1.922, 9.799], [2.962, 5.343, 6.257], [10.038, 1.656, 5.715], [9.759, 10.147, 7.135], [7.872, 1.671, 4.957], [11.148, 4.942, 12.392], [0.076, 9.617, 1.781], [0.029, 10.425, 10.082], [5.988, 8.076, 6.729], [4.462, 1.625, 0.981], [2.065, 4.659, 9.963], [0.028, 7.57, 0.511], [4.258, 8.902, 0.979], [1.559, 5.811, 1.416], [4.763, 10.784, 10.267], [2.298, 10.233, 6.993], [2.469, 10.027, 2.395], [0.524, 3.803, 0.866], [7.587, 10.349, 7.994], [0.355, 6.385, 9.877], [6.905, 6.36, 12.148], [5.348, 3.284, 11.913], [4.005, 3.436, 5.304], [1.217, 2.856, 11.288], [0.976, 2.221, 6.338], [8.462, 9.295, 3.69], [11.731, 8.41, 3.618], [10.524, 10.568, 0.538], [1.504, 4.182, 7.639], [10.971, 12.114, 6.493], [0.002, 0.808, 7.943], [6.295, 7.178, 2.774], [4.104, 5.624, 1.442], [5.14, 2.901, 7.566], [1.528, 11.715, 8.708], [8.257, 4.703, 1.813], [10.572, 11.728, 10.913], [3.084, 8.633, 8.497], [5.32, 9.127, 4.736], [7.865, 5.143, 4.479], [8.444, 10.834, 1.579], [6.466, 5.969, 6.091], [4.062, 5.871, 10.722], [9.364, 7.553, 1.468], [10.823, 9.155, 9.03], [7.241, 3.212, 3.278], [2.416, 1.777, 4.434], [8.51, 7.516, 8.586], [3.336, 12.046, 3.731], [8.215, 9.09, 11.355], [9.838, 7.819, 6.655], [3.57, 8.135, 3.51], [5.382, 12.336, 2.597], [7.341, 1.053, 9.615], [0.699, 8.697, 5.883], [2.102, 7.048, 4.938], [0.459, 6.314, 3.513], [6.328, 11.721, 6.409], [9.159, 2.102, 10.767], [10.651, 4.309, 9.188], [6.181, 4.913, 8.259], [11.772, 2.116, 9.886], [9.642, 6.598, 4.614], [6.879, 1.424, 7.172], [3.341, 0.133, 10.069], [5.206, 4.457, 3.498], [11.89, 5.198, 7.271], [8.319, 5.213, 9.295], [11.768, 2.835, 4.7], [9.012, 4.044, 12.132], [11.458, 5.118, 4.916], [2.559, 1.009, 12.072], [0.617, 2.318, 2.826], [6.116, 10.184, 1.853], [5.857, 7.995, 9.737], [4.168, 6.759, 7.675], [4.186, 10.996, 5.649], [3.385, 8.169, 11.317]]}}, "structure_relaxed_by_dft": {"cubic_cell_side_angstrom": 12.476, "positions_angstrom": {"C": [[4.277, 9.025, 9.821], [10.571, 1.054, 10.797], [6.725, 7.97, 11.374], [5.165, 6.205, 9.237], [9.121, 9.227, 0.609], [9.498, 8.235, 10.1], [6.053, 5.986, 4.233], [9.796, 8.017, 3.361], [11.294, 5.54, 10.529], [6.968, 8.569, 8.302], [4.535, 7.366, 2.05], [5.074, 5.202, 12.256], [8.346, 5.509, 11.228], [7.642, 6.493, 1.533], [10.725, 6.779, 0.416], [8.673, 11.088, 3.413], [6.648, 8.953, 3.352]], "H": [[3.791, 2.451, 2.002], [5.507, 10.848, 11.484], [11.936, 11.663, 5.443], [6.827, 3.118, 11.879], [0.231, 0.931, 2.302], [5.707, 11.146, 9.084], [1.552, 0.132, 0.293], [10.003, 2.48, 6.974]], "Si": [[7.318, 12.115, 4.139], [9.931, 6.705, 11.125], [1.004, 8.427, 11.069], [12.08, 7.486, 7.723], [8.236, 11.235, 10.134], [4.941, 1.917, 9.767], [2.939, 5.267, 6.227], [10.038, 1.653, 5.713], [9.775, 10.121, 7.128], [7.88, 1.723, 4.929], [11.15, 4.931, 12.412], [0.056, 9.616, 1.828], [0.035, 10.406, 10.068], [5.86, 8.231, 6.814], [4.445, 1.614, 0.938], [2.058, 4.679, 9.966], [0.027, 7.577, 0.556], [4.267, 8.912, 0.925], [1.536, 5.794, 1.445], [4.769, 10.782, 10.189], [2.317, 10.274, 6.897], [2.494, 10.037, 2.357], [0.5, 3.79, 0.882], [7.61, 10.348, 8.003], [0.369, 6.427, 9.931], [6.921, 6.336, 12.207], [5.344, 3.281, 11.892], [3.988, 3.392, 5.258], [1.208, 2.866, 11.286], [0.967, 2.202, 6.331], [8.458, 9.35, 3.636], [11.719, 8.426, 3.672], [10.544, 10.527, 0.486], [1.481, 4.154, 7.644], [10.965, 12.1, 6.499], [12.463, 0.803, 7.946], [6.291, 7.187, 2.781], [4.078, 5.637, 1.468], [5.165, 2.879, 7.544], [1.539, 11.7, 8.677], [8.593, 4.818, 2.021], [10.57, 11.695, 10.857], [3.486, 8.711, 8.158], [5.303, 9.182, 4.721], [7.787, 5.206, 4.633], [8.449, 10.87, 1.531], [6.245, 6.089, 6.133], [4.052, 5.863, 10.754], [9.355, 7.56, 1.494], [10.817, 9.126, 9.026], [7.286, 3.313, 3.305], [2.382, 1.75, 4.4], [8.526, 7.475, 8.579], [3.363, 12.076, 3.664], [8.215, 9.073, 11.366], [9.887, 7.799, 6.675], [3.548, 8.153, 3.518], [5.406, 12.375, 2.538], [7.288, 1.022, 9.637], [0.72, 8.641, 5.93], [2.112, 7.013, 4.935], [0.428, 6.31, 3.546], [6.344, 11.709, 6.396], [9.091, 2.067, 10.815], [10.666, 4.298, 9.212], [6.208, 4.902, 8.249], [11.768, 2.118, 9.9], [9.608, 6.578, 4.609], [6.913, 1.41, 7.164], [3.313, 0.103, 10.053], [5.2, 4.447, 3.499], [11.866, 5.15, 7.27], [8.33, 5.169, 9.339], [11.765, 2.814, 4.693], [9.037, 4.012, 12.206], [11.416, 5.088, 4.924], [2.537, 1.004, 12.049], [0.577, 2.299, 2.802], [6.111, 10.206, 1.819], [5.889, 7.967, 9.766], [4.147, 6.598, 7.702], [4.182, 11.075, 5.599], [3.373, 8.167, 11.259]]}}, "run_times": ["melt and quenches on learned NEPs in LAMMPS, and an anneal on PET-MAD-S 1.6, 6 runs (103 to 108 atoms): 4,720 to 5,143 s each on 4 vCPUs (AMD EPYC).", "r²SCAN+rVV10 relaxation in VASP, 6 runs (103 to 108 atoms): 698 to 1,457 s each on 16 vCPUs (AMD EPYC).", "r²SCAN response to a field in VASP, 4 runs (103 to 108 atoms): 2,082 to 3,050 s each on 16 vCPUs (AMD EPYC).", "r²SCAN+rVV10 force constants in VASP, 4 runs (103 to 108 atoms): 575 to 870 s each on 16 vCPUs (AMD EPYC).", "r²SCAN+rVV10 elastic constants in VASP, 6 runs (103 to 108 atoms): 576 to 2,123 s each on 16 vCPUs (AMD EPYC, Intel Xeon).", "HSE06 levels in VASP, 4 runs (103 to 108 atoms): 80 to 222 s each on 16 vCPUs (AMD EPYC, Intel Xeon).", "r²SCAN optical spectrum in VASP, 4 runs (103 to 108 atoms): 729 to 937 s each on 16 vCPUs (AMD EPYC)."]}